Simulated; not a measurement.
{"formula": "La7Al", "space_group": "Fm-3m", "property": "plasma frequency and Fermi velocity", "method": {"name": "r²SCAN", "program": "The DFT code and BoltzTraP2 26.3.1", "known_error": "In our tests on 28 metals, its plasma frequencies missed the measured ones by 13% in the median and were mostly too high, most of all in the magnets Fe and FeSn, at 1.7 and 2.6 times the measured."}, "notes": ["BoltzTraP2 interpolated the bands from 1240 irreducible k-points. The sums over the Fermi surface are at 300 K, without spin–orbit coupling. The plasma frequency is Drude's, unscreened. All electrons are taken to have one mean free path λ, which isn't calculated. Correlations that make electrons heavier are left out."], "values": {"plasma_frequency_eV": 3.18, "rms_fermi_velocity_1e5_m_per_s": 3.45, "resistivity_times_mean_free_path_1e-16_ohm_m2": 17.6}, "structure": {"cell": {"a": 10.198}, "sites": [["La", "4a", 0, 0, 0], ["La", "24d", 0, 0.25, 0.25], ["Al", "4b", 0.5, 0.5, 0.5]], "relaxed_in": "r²SCAN", "starting_structure": "a calculated one from the Alexandria database"}, "ground_state": {"method": "r²SCAN", "program": "dft", "energy_above_hull_meV_per_atom": 74, "magnetic_order": "none"}, "notes_on_the_results": {"notes": ["On their own k-mesh, these sums have 1.08 states per eV and atom at the Fermi level."]}, "run_times": {"this_property": ["r²SCAN single point with band energies, 3 runs (8 atoms, 6×6×6 k-mesh): from 13 s (bands at 20 k-points) to 21 s (bands at 84 k-points) on 4 vCPUs (AMD EPYC), summing to 50 s.", "r²SCAN single point with band energies, 8 runs (8 atoms, 6×6×6 k-mesh): from 12 s (bands at 195 k-points) to 38 s (bands at 1,240 k-points) on 16 vCPUs (AMD EPYC), summing to 2.5 min.", "BoltzTraP2, band interpolation and Boltzmann transport, 6 runs (8 atoms): from 4 s (8 bands, 20 irreducible k-points) to 26 s (10 bands, 1,240 irreducible k-points) on 4 vCPUs (Intel Xeon), summing to 53 s.", "Together these used 47 vCPU-minutes."]}}